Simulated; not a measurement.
{"formula": "La(H2PO2)3·H2O", "space_group": "P-1", "property": "effective masses", "method": {"name": "r²SCAN+rVV10 without spin–orbit coupling or phonons, as the bare bands' conductivity masses, averaged over each edge's carriers at 300 K", "program": "The DFT code and BoltzTraP2 26.3.1"}, "notes": ["A carrier's mass is the harmonic mean over directions.", "The distance to the next band is the least at one k-point, among the states within 0.1 eV of the edge.", "A density-of-states mass gives the effective density of states at 300 K, and can lie under the conductivity mass where a band isn't parabolic.", "Values are capped at 50 mₑ. A heavier mass is only rough, and the interpolation's noise can make it far too light.", "Coordinates of k are in the reciprocal axes of the conventional cell.", "The remaining notes are on the crystal's structure and ground state.", "The gap in r²SCAN+rVV10 is typically 20 to 30% too narrow, by our tests."], "caution": "Some of these results are doubtful; see the notes after them.", "values": {"electron_mass_mₑ": 5.8, "electron_masses_by_direction_mₑ": {"at 11° from the normal to the ab plane": 4.0, "at 20° from [110]": 6.2, "at 17° from a": 9.0}, "electron_mass_within_layers_mₑ": 5.7, "electron_density_of_states_mass_mₑ": 3.8, "effective_density_of_conduction_states_at_300_K_per_cm3": 1.8e+20, "conduction_bottom_at": "Γ", "distance_to_the_next_conduction_band_eV": 0.03, "hole_mass_mₑ": 27, "hole_masses_by_direction_mₑ": {"at 15° from [1−10]": 14, "at 24° from [110]": 35, "at 12° from the normal to the ab plane": "over 50"}, "hole_mass_within_layers_mₑ": 32, "hole_density_of_states_mass_mₑ": 16, "effective_density_of_valence_states_at_300_K_per_cm3": 1.6e+21, "valence_top_at": "near k = (0.15, −0.29, 0.06)", "distance_to_the_next_valence_band_eV": 0.08}, "structure": {"cell": {"a": 7.145, "b": 7.957, "c": 8.731, "alpha": 109.88, "beta": 98.14, "gamma": 105.62}, "sites": [["La", "2i", 0.1554, 0.3156, 0.3743], ["H", "2i", 0.0575, 0.354, 0.8759], ["H", "2i", 0.1758, 0.9964, 0.5497], ["H", "2i", 0.1905, 0.792, 0.4672], ["H", "2i", 0.2276, 0.1691, 0.9146], ["H", "2i", 0.3537, 0.6525, 0.9204], ["H", "2i", 0.3702, 0.8848, 0.8314], ["H", "2i", 0.4486, 0.5672, 0.1255], ["H", "2i", 0.4529, 0.8622, 0.2522], ["P", "2i", 0.0345, 0.187, 0.9064], ["P", "2i", 0.3509, 0.6914, 0.7744], ["P", "2i", 0.4668, 0.7039, 0.2859], ["O", "2i", -0.0075, 0.221, 0.0774], ["O", "2i", 0.1353, 0.8692, 0.5502], ["O", "2i", 0.1167, 0.9783, 0.2432], ["O", "2i", 0.1485, 0.5703, 0.6482], ["O", "2i", 0.2865, 0.6322, 0.3477], ["O", "2i", 0.3252, 0.2419, 0.6037], ["O", "2i", 0.4712, 0.3391, 0.291]], "relaxed_in": "r²SCAN+rVV10", "starting_structure": "a calculated one from the Materials Project"}, "ground_state": {"method": "r²SCAN+rVV10", "program": "dft", "energy_above_hull_meV_per_atom": 54, "magnetic_order": "none"}, "notes_on_the_results": {"notes": ["Holes, whose edge lies at a point near k = (0.15, −0.29, 0.06): 14.3 mₑ at 15° from [1−10], 34.9 at 24° from [110] and 79 at 12° from the normal to the ab plane, with a harmonic mean of 27.0. Within the layers the mass runs from 21.5 mₑ at 20° from [1−1−1] to 65 at 2° from [111], with a harmonic mean of 32.3, or 30.1 with the heavier counted as 50. Their density-of-states mass, with all bands and valleys, is 15.8 mₑ. At the edge's own wavevector, the next band lies 0.28 eV lower. Among the states within 0.1 eV of the edge, that vertical distance falls to about 0.08 eV."], "on_the_method": {"known_error": "We have no test on bands as narrow as its electrons' and holes', whose masses depend strongly on the functional, and whose real carriers often hop as small polarons."}}, "run_times": {"this_property": ["r²SCAN+rVV10 single point with band energies, 5 runs (38 atoms, 36 k-points): from 9 s (bands at 1 k-point) to 45 s (bands at 320 k-points) on 16 vCPUs (AMD EPYC), summing to 2.6 min.", "BoltzTraP2, band interpolation and Boltzmann transport (38 atoms, 22 bands, 328 irreducible k-points): 6 s on 4 vCPUs (AMD EPYC).", "Together these used 42 vCPU-minutes."]}}